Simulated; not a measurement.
{"formula": "Na2Ga2GeO6", "space_group": "C2/m", "property": "point defect", "of": {"defect": "Si on Ga's site"}, "method": {"name": "r²SCAN supercell at one k-point, searched from several starting structures in PBEsol, corrected for its size, and set against HSE06's band edges", "program": "VASP 6.6.1, with our DFT code for the band edges and the permittivity, and pydefect 0.10.1 for the correction"}, "notes": ["Charges from +1 to −1 were calculated, in a supercell of 88 atoms whose images lie 10.1 Å apart. There, at one mean-value k-point, away from Γ, VASP relaxed eleven defect structures with PBEsol, and then, with r²SCAN, the best at each charge that the defect held. A relaxation stops, often at its first step in the second functional, once it is predicted to gain under 4 meV more in the first or 8 meV in the second, and that gain is counted. One that runs out of steps may have up to 50 meV left. The size correction (after Kumagai and Oba) uses a static permittivity of 5.2 to 11.1 by axis.", "The remaining notes are on the crystal's structure and ground state.", "The gap in r²SCAN is typically 20 to 30% too narrow, by our tests."], "caution": "Some of these results are doubtful; see the notes after them.", "values": {"host_band_gap_eV": 5.15, "stable_charges": [1, 0], "further_charges_may_be_stable": true, "transition_levels": [{"charges": "+1/0", "above_valence_band_eV": null, "below_conduction_band_eV": null}], "formation_energy_with_fermi_level_at_valence_band_top_eV": {"+1": -2.06, "0": null, "-1": 8.53}, "formation_energy_with_fermi_level_in_mid_gap_eV": 0.51, "growth_for_these_energies": {"favours_the_defect": "most", "chemical_potentials_from_elements_at_0_K_eV": {"Si": -3.73, "Ga": -0.97}, "in_equilibrium_with": ["the phases into which the crystal would decompose, in its place", "elemental Ge", "solid NaGaO₂ from the Materials Project", "solid NaGaGeO₄ (structure by analogy)", "solid Na₂GeO₃ from the Materials Project", "solid NaGaSiO₄ from the Materials Project"]}, "unpaired_electrons": {"+1": 0, "0": 1}}, "structure": {"cell": {"a": 5.074, "b": 8.725, "c": 5.719, "beta": 107.57}, "sites": [["Na", "4g", 0, 0.1696, 0], ["Ga", "4h", 0, 0.3344, 0.5], ["Ge", "2c", 0, 0, 0.5], ["O", "4i", 0.254, 0, 0.3145], ["O", "8j", 0.222, 0.1626, 0.6887]], "relaxed_in": "r²SCAN", "starting_structure": "a calculated one from the Alexandria database"}, "ground_state": {"method": "r²SCAN", "program": "our DFT code", "energy_above_hull_meV_per_atom": 12, "magnetic_order": "none"}, "notes_on_the_results": {"notes": ["Aligned by the mean electrostatic potential, HSE06's valence-band top lies 0.80 eV below r²SCAN's, and its conduction-band bottom 0.28 eV above r²SCAN's, whose gap is 4.07 eV with the supercell's settings. Unless it is said below, a deep level stays put while those edges move, so its depth changes by that edge's shift.", "It isn't known whether the defect can turn negative.", "At a charge of +1, it has 6 O at 1.81 to 1.85 Å, where Ga had 6 O at 1.99 to 2.02 Å. At a charge of 0 the defect has the localised electron. 37% of its orbital is on one Ge, with 54% in all on six O nearby. The Ge's 6 bonds to O, of 1.89 to 1.98 Å, lengthen by between 0.09 and 0.20 Å.", "These energies put the crystal 12 meV per atom above its competing phases of other formulas, which is within the functional's error, so it is taken as level with them, which narrows the chemical potentials' range or fixes them.", "The following capture's numbers are only for information, and aren't settled, since the energy of one of its two charges isn't. At a charge of 0 the defect can capture a hole from the valence-band top, which frees 4.81 eV. The atoms then move, by 1.9 amu^½ Å in mass-weighted distance, and give 1.69 eV to phonons, so the emission peaks at 3.12 eV. Of that relaxation, 0.40 eV is the correction for the cell's size, mostly for the ions' polarisation beyond it. The motion and its forces are only those within the cell. By the forces that set off that motion, the phonons' mean energy is 65 meV, and so the Huang–Rhys factor is 26. That makes the band 0.78 eV wide at half its height in the cold, and 0.85 eV at 300 K. The two states' parabolas cross 1.4 eV up, which is the classical barrier to capture without light. Any error in HSE06's gap passes into these energies.", "At a charge of −1 the extra electrons spread widely from each of the search's usual starting structures that settled in PBEsol, whose conduction band lies too low. So four distorted starting structures were relaxed again at a k-point where that band lies 1.20 eV higher. The lowest structure that kept those electrons localised was relaxed in r²SCAN at the usual k-point, and kept them there too.", "At a charge of 0 the electron is loosely trapped. In our tests such ones came out up to 1.1 eV deeper than in HSE06, so that charge's energy and levels aren't settled.", "These numbers aren't settled, and are only for information. With the Fermi level at the valence-band top, the formation energy came out at 2.75 eV at a charge of 0. A localised carrier's energy is from an orbital of the distorted cell without it, and moves with its band edge from r²SCAN to HSE06. Counted from the valence-band top, the runs put the level (+1/0) at 4.81 eV.", "O₂ is taken as no richer than at 1000 K and 1 bar, and all else is at 0 K. With the Fermi level less than 2.06 eV above the valence-band top its energy is below zero, so it would form until it had pushed the Fermi level back.", "Only the nearest neighbours are listed, so longer bonds may be left out. HSE06 often makes so wide a gap too narrow, by a few tenths of an eV or, in the widest, by over 2 eV, so levels may lie further from one edge or both than is given, and one just inside the true gap may be missed. The edges' error also passes into the formation energies of charged states, and of those with a shallow or localised carrier."], "on_the_method": {"known_error": "Twenty donors' levels were 0.15 eV from measured ones on average, but the seven deeper than 0.1 eV were 0.4 off and the worst 1.4; formation energies were 0.5 eV off for Schottky and Frenkel pairs, nearly all in halides, and a like calculation of neutral oxygen vacancies was 0.8 eV off."}}, "run_times": {"this_property": ["Our DFT code, r²SCAN single point (11 atoms, 84 k-points): 10 s on 4 vCPUs (Intel Xeon).", "Our DFT code, HSE06 single point with band energies (11 atoms, 45 k-points, bands at 3 k-points): 18 s on 16 vCPUs (AMD EPYC).", "Our DFT code, r²SCAN single point with band energies (11 atoms, 180 k-points, bands at 4 k-points): 20 s on 4 vCPUs (Intel Xeon).", "Our DFT code, r²SCAN DFPT Γ-point phonons, permittivity and Born charges with their ground state (11 atoms, 84 k-points, further k-points of its own for the field's response): 32 s on 16 vCPUs (Intel Xeon).", "pydefect, finite-size charge corrections, 15 runs: 2 to 6 s each on 4 vCPUs (Intel Xeon), summing to 40 s.", "Its runs, timed or not, include those on the perfect crystal, and any on an element, but not those behind its hull of competing phases."]}}